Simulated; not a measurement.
{"formula": "C13H20O6S", "space_group": "P-1", "property": "effective masses", "method": {"name": "r²SCAN+rVV10 without spin–orbit coupling or phonons, as the bare bands' conductivity masses, averaged over each edge's carriers at 300 K", "program": "The DFT code and BoltzTraP2 26.3.1"}, "notes": ["A carrier's mass is the harmonic mean over directions.", "The distance to the next band is the least at one k-point, among the states within 0.1 eV of the edge.", "A density-of-states mass gives the effective density of states at 300 K, and can lie under the conductivity mass where a band isn't parabolic.", "Values are capped at 50 mₑ. A heavier mass is only rough, and the interpolation's noise can make it far too light.", "Coordinates of k are in the reciprocal axes of the conventional cell.", "The remaining notes are on the crystal's structure and ground state.", "In a crystal of molecules, the gap in r²SCAN+rVV10 was typically 35 to 45% narrower than by G₀W₀ in our tests."], "caution": "Some of these results are doubtful; see the notes after them.", "structure": {"cell": {"a": 7.244, "b": 9.114, "c": 9.751, "alpha": 97.06, "beta": 97.04, "gamma": 95.84}, "sites": [["C", "2i", 0.0047, 0.1464, 0.3853], ["C", "2i", 0.0427, 0.6073, 0.7052], ["C", "2i", 0.0882, 0.2894, 0.0255], ["C", "2i", 0.1239, 0.7687, 0.7032], ["C", "2i", 0.1253, 0.1613, 0.9195], ["C", "2i", 0.1708, 0.4113, 0.2852], ["C", "2i", 0.2079, 0.182, 0.3607], ["C", "2i", 0.2242, 0.5752, 0.2819], ["C", "2i", 0.2234, 0.3071, 0.1609], ["C", "2i", 0.2702, 0.3469, 0.4086], ["C", "2i", 0.335, 0.0788, 0.4235], ["C", "2i", 0.4219, 0.3559, 0.1304], ["C", "2i", 0.4946, 0.2409, 0.0302], ["H", "2i", -0.0013, 0.1773, 0.4967], ["H", "2i", 0.0395, 0.973, 0.6393], ["H", "2i", 0.0563, 0.7329, 0.9562], ["H", "2i", 0.0231, 0.1465, 0.8251], ["H", "2i", 0.062, 0.5398, 0.6085], ["H", "2i", 0.1187, 0.5598, 0.79], ["H", "2i", 0.0985, 0.3935, 0.9809], ["H", "2i", 0.1255, 0.0568, 0.9634], ["H", "2i", 0.1507, 0.8289, 0.8087], ["H", "2i", 0.2255, 0.3855, 0.5081], ["H", "2i", 0.2602, 0.7697, 0.666], ["H", "2i", 0.2824, 0.7612, 0.3978], ["H", "2i", 0.3218, 0.0786, 0.5339], ["H", "2i", 0.3602, 0.9201, 0.2767], ["H", "2i", 0.3682, 0.7196, 0.9961], ["H", "2i", 0.4223, 0.3725, 0.4191], ["H", "2i", 0.4219, 0.4612, 0.0884], ["H", "2i", 0.4806, 0.1165, 0.4139], ["H", "2i", 0.5006, 0.1347, 0.0709], ["H", "2i", 0.5208, 0.3771, 0.2266], ["O", "2i", 0.2171, 0.6326, 0.1754], ["O", "2i", 0.2189, 0.1643, 0.2118], ["O", "2i", 0.2673, 0.6529, 0.4086], ["O", "2i", 0.2868, 0.9297, 0.3539], ["O", "2i", 0.3451, 0.3297, 0.7947], ["O", "2i", 0.404, 0.0657, 0.793], ["S", "2i", 0.3486, 0.2, 0.8667]], "relaxed_in": "r²SCAN+rVV10", "starting_structure": "a measured one from the Crystallography Open Database"}, "values": {"electron_mass_mₑ": 27, "electron_masses_by_direction_mₑ": {"at 18° from [110]": 16, "at 8° from c": 33, "at 8° from [1−10]": "over 50"}, "electron_density_of_states_mass_mₑ": 14, "effective_density_of_conduction_states_at_300_K_per_cm3": 1.3e+21, "conduction_bottom_at": "near k = (0.39, 0, −0.28)", "distance_to_the_next_conduction_band_eV": 0.0, "hole_mass_mₑ": "over 50", "hole_masses_by_direction_mₑ": {"at 16° from b": 41, "at 12° from a": 42, "at 16° from the normal to the ab plane": "over 50"}, "hole_density_of_states_mass_mₑ": 21, "effective_density_of_valence_states_at_300_K_per_cm3": 2.4e+21, "valence_top_at": "near k = (0.33, −0.47, 0.13)", "distance_to_the_next_valence_band_eV": 0.0}, "ground_state": {"method": "r²SCAN+rVV10", "program": "dft", "energy_above_hull_meV_per_atom": 151, "magnetic_order": "none"}, "notes_on_the_results": {"notes": ["Electrons, whose edge lies at a point near k = (0.39, 0, −0.28): 16.2 mₑ at 18° from [110], 32.8 at 8° from c and 53 at 8° from [1−10], with a harmonic mean of 27.1. Their density-of-states mass, with all bands and valleys, is 13.9 mₑ. At the edge's own wavevector, the next band lies 0.06 eV higher. Among the states within 0.1 eV of the edge, that vertical distance falls to zero.", "Holes, whose edge lies at a point near k = (0.33, −0.47, 0.13): 40.8 mₑ at 16° from b, 42.2 at 12° from a and 140 at 16° from the normal to the ab plane, with a harmonic mean of 54. Their density-of-states mass, with all bands and valleys, is 21.1 mₑ. At the edge's own wavevector, the next band lies 0.05 eV lower. Among the states within 0.1 eV of the edge, that vertical distance falls to zero.", "HSE06 puts the valence top at zone-boundary point k = (0.5, −0.5, 0), so the holes' masses may differ from these.", "The remaining notes are on the crystal's structure and ground state.", "Its volume ends 6% smaller than in the measured structure from which it began. The calculation leaves out thermal and zero-point expansion."], "on_the_method": {"known_error": "We have no test on crystals of molecules or on bands as narrow as its electrons' and holes', whose masses depend strongly on the functional, and whose real carriers often hop as small polarons."}}, "run_times": {"this_property": ["r²SCAN+rVV10 single point with band energies, 5 runs (80 atoms, 18 k-points): from 15 s (bands at 2 k-points) to 53 s (bands at 157 k-points) on 16 vCPUs, summing to 2.9 min.", "BoltzTraP2, band interpolation and Boltzmann transport (80 atoms, 6 bands, 163 irreducible k-points): 4 s on 4 vCPUs (AMD EPYC).", "Together these used 47 vCPU-minutes."]}}